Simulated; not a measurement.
{"material": "amorphous SiO₂/largely crystalline HfO₂ with an oxide layer of 75% Na and 25% Ti", "family": "dipole layers between amorphous silica and largely crystalline hafnia", "design": {"dopant": "Ti", "codopant": "Na", "share": 75}, "added_cations_1e14_per_cm2": {"Na": 5.44, "Ti": 1.81}, "method": "Learned potentials made this structure. NEP89 quenched the two films, and PET-MAD relaxed them, and then, with every mass set to 25 u, melted the middle of the stack at 5000 K, held it at 3200 K for 4.5 ps, cooled it to 1400 K in 9 ps and then to 100 K, and relaxed it. r²SCAN at 500 eV (PAW, Γ point, dipole correction) then relaxed it for up to 12 steps, towards 0.12 eV/Å. Atoms tagged 0 stayed where the potentials put them, and those tagged 2 moved as one body. The undoped stacks' and crystalline oxides' values were calculated beforehand in the DFT code, with the same PAW files. A threshold shift is the vacuum step of a blank, which is the same stack with a layer of HfO₂, less this stack's.", "check_against_measurements": "This method missed its check: for six elements, differences between mean shifts were 0.32 V off, where 0.25 was allowed and predicting no change gives 0.44. That supports a large change's direction, and not its size. The other quantities are unchecked. No measured shift was compared for Na. Measured with Ti alone, in other stacks: about +0.25 V for 1 nm of its oxide (Maeng et al., Applied Physics Letters 96, 082905, 2010).", "limits": "There is no silicon channel, gate metal or fixed charge, and the layer was put at the interface by hand. The potentials have no explicit long-range electrostatics. PET-MAD's energies favour large dipoles more than r²SCAN's do, so it probably exaggerates differences between layers. The slab's free faces can set its gap. The melt's height is fixed by an assumed volume for each oxide, which the added thickness mostly repeats.", "note": "This is one small glass. Its step scatters from glass to glass by 0.6 to 1.2 V, depending on the layer, so only the mean of many is a prediction. A state's shares are as the DFT code divides it among the atoms, and another division would give other shares.", "zero_of_the_shifts": "The blank only adds HfO₂ to HfO₂, which should shift nothing, yet its vacuum step lies 0.26 ± 0.05 V from that of the stack with no layer, for an unknown cause. So the zero of these shifts is unsure by about that much, and those from the blank were mostly more negative than the measured ones.", "threshold_shift_of_all_cells_V": {"mean": -1.309, "standard_error": 0.075, "cells": 128, "mean_from_the_stack_with_no_layer": -1.045}, "r2SCAN": {"vacuum_step_hafnia_less_silica_eV": 0.015, "slab_gap_eV": 3.468, "highest_filled_state_shares": {"O": 0.95, "Si": 0.0, "Hf": 0.05, "Na": 0.0, "Ti": 0.0}, "lowest_empty_state_shares": {"O": 0.2, "Si": 0.0, "Hf": 0.03, "Na": 0.0, "Ti": 0.76}, "threshold_shift_V": -1.559, "largest_force_left_eV_per_angstrom": 0.333, "dopants": {"Na": {"effective_coordination_number": 4.27, "oxygen_bond_angstrom": 2.397, "share_of_its_oxygens_on_Si": 0.84, "share_of_its_oxygens_on_Hf": 0.4}, "Ti": {"effective_coordination_number": 4.17, "oxygen_bond_angstrom": 1.869, "share_of_its_oxygens_on_Si": 0.22, "share_of_its_oxygens_on_Hf": 0.78}}, "Si_O_Si_bridges": 39, "oxygens_on_one_Si": 18, "O_O_bonds": 0}, "structure_from_the_learned_potentials": {"cell_angstrom": [10.5, 10.5, 28.0], "elements": "O Si Si Si O O O Si O O O O O O O Si O O Si Si O O Si O O Si O O Si O Si O Si O Si O O O Si O O O O O Si Si O O O Si O O O O Si O O Si O O O O O Si O Si O Si Si Si O O O O O Hf O Hf O O Hf Hf Hf Hf Hf O O O Hf O O O O Hf O Hf O O O O O O O O O O O O O Hf O Hf Hf O Hf Hf O O O O Hf Hf O O O Hf O O Hf O Hf Hf Hf O O O Hf O O O O Hf O O Na O O O O O Na Na O Ti Na Ti Na Na O", "tags": "111010100110101011000100100011101000011111101111011010101000010100111010111121111111212121222221221212221222122122211111211122211122221122122121111111111111111", "positions_angstrom": [[1.285, 1.021, 12.668], [7.403, 9.4, 10.338], [2.839, 8.619, 12.207], [6.634, 8.382, 7.398], [6.96, 2.551, 10.153], [3.826, 2.789, 8.713], [8.481, 8.223, 10.611], [9.465, 2.589, 8.165], [0.504, 2.255, 7.702], [10.315, 10.472, 14.776], [2.027, 5.128, 12.505], [0.215, 10.23, 7.659], [6.175, 9.551, 11.316], [9.564, 5.928, 5.978], [8.322, 0.254, 10.368], [0.152, 10.073, 6.024], [3.216, 2.194, 11.14], [7.899, 5.068, 10.707], [8.408, 1.641, 5.729], [4.251, 2.934, 7.173], [5.741, 6.997, 7.4], [8.167, 1.61, 14.761], [5.97, 5.375, 7.32], [7.142, 5.053, 6.257], [3.383, 6.457, 14.275], [5.689, 0.572, 5.991], [8.088, 7.968, 6.854], [10.138, 7.206, 8.289], [2.146, 0.941, 11.291], [1.432, 8.49, 12.885], [6.66, 4.161, 10.212], [8.391, 1.663, 7.363], [3.752, 3.466, 10.221], [6.766, 9.087, 8.84], [2.854, 0.858, 6.036], [1.548, 0.157, 5.364], [4.211, 0.313, 5.321], [1.282, 0.896, 9.901], [2.174, 5.908, 11.098], [6.932, 3.666, 13.958], [5.142, 4.07, 10.849], [8.46, 2.127, 12.25], [3.109, 7.273, 11.207], [4.683, 4.481, 6.874], [1.21, 0.666, 14.33], [4.996, 6.155, 14.495], [5.956, 6.296, 13.277], [9.478, 2.46, 9.769], [3.076, 2.492, 6.111], [8.311, 2.818, 13.726], [2.813, 4.767, 10.116], [6.43, 4.784, 8.756], [0.737, 6.239, 10.524], [9.149, 4.119, 7.769], [5.945, 3.432, 15.226], [2.651, 0.53, 7.647], [5.221, 7.327, 15.612], [9.586, 7.378, 6.755], [9.504, 0.503, 5.33], [8.792, 3.213, 5.33], [6.974, 1.133, 5.14], [2.981, 10.03, 11.254], [6.045, 9.573, 6.485], [8.306, 1.828, 10.691], [5.433, 1.809, 7.027], [8.686, 4.574, 6.275], [2.702, 4.056, 14.788], [2.213, 3.095, 15.992], [2.181, 5.394, 14.084], [1.196, 0.878, 8.28], [9.474, 3.923, 13.895], [10.424, 8.464, 5.858], [8.498, 2.871, 19.24], [1.329, 2.023, 15.194], [1.668, 2.514, 19.283], [8.66, 6.804, 17.354], [10.323, 1.184, 21.045], [3.199, 3.866, 18.708], [6.859, 7.987, 17.273], [7.099, 5.521, 17.764], [3.885, 8.942, 15.206], [10.444, 3.447, 18.663], [0.035, 8.952, 18.715], [6.773, 9.338, 18.63], [6.823, 4.963, 22.433], [1.682, 7.661, 19.204], [5.075, 8.915, 22.798], [5.002, 4.938, 18.927], [5.075, 7.547, 21.327], [5.048, 2.139, 14.983], [3.319, 3.712, 20.848], [6.823, 6.43, 21.039], [10.327, 3.712, 20.85], [10.323, 4.961, 22.436], [3.321, 1.183, 21.042], [5.27, 1.29, 16.957], [5.07, 3.665, 22.798], [1.576, 8.911, 22.799], [0.189, 7.494, 17.259], [10.322, 6.431, 21.043], [5.128, 2.437, 19.043], [1.575, 3.664, 22.81], [1.572, 0.854, 22.86], [8.573, 0.858, 22.859], [4.886, 10.296, 18.413], [8.57, 6.109, 22.857], [6.83, 3.71, 20.85], [5.074, 0.856, 22.852], [3.114, 8.413, 16.958], [5.074, 2.296, 21.326], [6.831, 8.96, 20.844], [9.014, 0.763, 16.358], [1.572, 7.546, 21.325], [1.572, 6.108, 22.857], [8.574, 7.548, 21.325], [9.354, 6.488, 10.246], [1.552, 5.053, 19.339], [9.844, 5.273, 17.975], [3.421, 2.546, 16.987], [1.521, 10.233, 18.609], [10.323, 10.208, 22.43], [3.192, 9.227, 18.743], [1.406, 4.005, 17.076], [6.518, 3.041, 16.744], [3.325, 6.432, 21.043], [6.826, 10.211, 22.429], [10.325, 8.96, 20.843], [9.214, 9.554, 17.357], [6.712, 3.739, 18.727], [8.605, 7.906, 19.21], [1.572, 2.299, 21.334], [8.575, 2.3, 21.332], [3.322, 10.208, 22.429], [8.578, 3.666, 22.809], [7.154, 0.546, 17.508], [10.008, 2.036, 17.306], [3.322, 4.96, 22.434], [6.827, 1.182, 21.04], [5.227, 10.213, 15.66], [5.075, 6.108, 22.86], [8.577, 8.914, 22.8], [5.222, 6.506, 17.628], [3.322, 8.96, 20.842], [5.052, 7.825, 19.145], [9.95, 9.117, 12.298], [2.459, 10.268, 14.77], [9.404, 6.59, 12.452], [5.215, 4.865, 15.491], [4.144, 8.779, 13.162], [3.193, 5.78, 17.479], [4.684, 10.422, 9.656], [7.09, 7.983, 14.359], [0.821, 6.01, 14.692], [1.393, 6.088, 17.911], [5.437, 7.353, 11.516], [9.59, 5.762, 13.991], [0.682, 8.341, 15.168], [5.156, 0.588, 13.266], [8.687, 6.681, 15.304]]}, "structure_after_r2SCAN": {"cell_angstrom": [10.5, 10.5, 28.0], "elements": "O Si Si Si O O O Si O O O O O O O Si O O Si Si O O Si O O Si O O Si O Si O Si O Si O O O Si O O O O O Si Si O O O Si O O O O Si O O Si O O O O O Si O Si O Si Si Si O O O O O Hf O Hf O O Hf Hf Hf Hf Hf O O O Hf O O O O Hf O Hf O O O O O O O O O O O O O Hf O Hf Hf O Hf Hf O O O O Hf Hf O O O Hf O O Hf O Hf Hf Hf O O O Hf O O O O Hf O O Na O O O O O Na Na O Ti Na Ti Na Na O", "tags": "111010100110101011000100100011101000011111101111011010101000010100111010111121111111212121222221221212221222122122211111211122211122221122122121111111111111111", "positions_angstrom": [[1.472, 0.893, 12.622], [7.526, 9.389, 10.278], [2.901, 8.712, 11.831], [6.634, 8.382, 7.398], [6.994, 2.471, 10.081], [3.826, 2.789, 8.713], [8.514, 8.164, 10.628], [9.465, 2.589, 8.165], [0.504, 2.255, 7.702], [10.506, 10.436, 14.703], [2.466, 5.232, 12.213], [0.215, 10.23, 7.659], [6.385, 9.693, 11.319], [9.564, 5.928, 5.978], [8.494, 0.209, 10.148], [0.152, 10.073, 6.024], [3.124, 2.371, 11.093], [8.016, 4.942, 10.613], [8.408, 1.641, 5.729], [4.251, 2.934, 7.173], [5.741, 6.997, 7.4], [8.342, 1.516, 14.586], [5.97, 5.375, 7.32], [7.142, 5.053, 6.257], [3.678, 6.436, 14.18], [5.689, 0.572, 5.991], [8.088, 7.968, 6.854], [10.138, 7.206, 8.289], [2.254, 0.996, 11.205], [1.412, 8.592, 12.319], [6.71, 4.111, 10.188], [8.391, 1.663, 7.363], [3.794, 3.551, 10.167], [6.766, 9.087, 8.84], [2.854, 0.858, 6.036], [1.548, 0.157, 5.364], [4.211, 0.313, 5.321], [1.244, 0.886, 9.907], [2.338, 5.999, 10.795], [7.461, 3.798, 13.823], [5.213, 3.973, 10.843], [8.592, 1.92, 12.137], [3.164, 7.423, 10.768], [4.683, 4.481, 6.874], [1.481, 0.441, 14.263], [5.325, 6.125, 14.104], [6.01, 6.102, 12.699], [9.526, 2.498, 9.755], [3.076, 2.492, 6.111], [8.654, 2.699, 13.582], [3.052, 4.927, 9.798], [6.43, 4.784, 8.756], [0.82, 6.058, 10.351], [9.149, 4.119, 7.769], [6.321, 3.472, 14.955], [2.651, 0.53, 7.647], [5.808, 7.366, 15.045], [9.586, 7.378, 6.755], [9.504, 0.503, 5.33], [8.792, 3.213, 5.33], [6.974, 1.133, 5.14], [3.199, 10.179, 11.001], [6.045, 9.573, 6.485], [8.365, 1.765, 10.584], [5.433, 1.809, 7.027], [8.686, 4.574, 6.275], [2.98, 3.919, 14.381], [2.618, 3.037, 15.698], [2.535, 5.343, 13.812], [1.196, 0.878, 8.28], [9.982, 3.613, 13.645], [10.424, 8.464, 5.858], [8.913, 2.85, 18.898], [1.944, 1.723, 15.093], [2.06, 2.479, 18.924], [9.011, 6.736, 17.083], [10.762, 1.147, 20.715], [3.619, 3.877, 18.4], [7.331, 8.07, 16.936], [7.47, 5.509, 17.42], [4.2, 8.778, 14.886], [10.848, 3.446, 18.321], [0.497, 8.977, 18.421], [7.356, 9.396, 18.312], [7.262, 4.926, 22.103], [2.104, 7.602, 18.868], [5.513, 8.878, 22.468], [5.39, 4.979, 18.564], [5.513, 7.51, 20.997], [5.471, 2.182, 14.608], [3.757, 3.675, 20.517], [7.261, 6.394, 20.709], [10.765, 3.675, 20.52], [10.761, 4.924, 22.106], [3.759, 1.146, 20.712], [5.585, 1.292, 16.644], [5.508, 3.629, 22.468], [2.014, 8.874, 22.469], [0.48, 7.643, 16.882], [10.76, 6.394, 20.713], [5.527, 2.455, 18.747], [2.013, 3.628, 22.48], [2.01, 0.817, 22.53], [9.011, 0.821, 22.529], [5.342, 10.301, 18.141], [9.008, 6.072, 22.527], [7.268, 3.673, 20.52], [5.512, 0.819, 22.522], [3.95, 8.126, 16.761], [5.512, 2.26, 20.996], [7.269, 8.923, 20.514], [9.308, 0.804, 16.189], [2.011, 7.509, 20.994], [2.01, 6.071, 22.527], [9.012, 7.511, 20.995], [9.435, 6.412, 10.241], [1.948, 5.017, 19.013], [10.315, 5.307, 17.665], [3.88, 2.633, 16.674], [2.06, 10.114, 18.099], [10.761, 10.171, 22.1], [3.745, 9.156, 18.451], [1.772, 3.956, 16.716], [6.841, 3.071, 16.466], [3.763, 6.395, 20.713], [7.264, 10.175, 22.099], [10.764, 8.924, 20.513], [9.434, 10.044, 17.818], [7.097, 3.759, 18.419], [9.046, 7.779, 18.882], [2.011, 2.262, 21.004], [9.013, 2.264, 21.002], [3.76, 10.171, 22.099], [9.016, 3.629, 22.478], [7.421, 0.56, 17.034], [10.256, 2.301, 16.759], [3.76, 4.924, 22.104], [7.265, 1.146, 20.709], [5.261, 10.277, 15.334], [5.513, 6.071, 22.53], [9.015, 8.878, 22.47], [5.534, 6.563, 17.256], [3.761, 8.923, 20.512], [5.494, 7.758, 18.861], [10.208, 9.829, 11.74], [2.466, 9.737, 14.634], [9.547, 6.369, 12.328], [5.548, 4.888, 15.16], [4.184, 8.711, 12.818], [3.533, 5.698, 17.147], [5.014, 10.898, 9.666], [7.696, 7.498, 13.383], [1.139, 5.907, 14.381], [1.761, 6.102, 17.629], [5.423, 7.505, 11.184], [9.92, 5.477, 13.813], [0.748, 8.172, 14.599], [5.8, 0.476, 13.174], [9.028, 6.456, 15.021]]}, "run_times": ["melt and quench of 2 cells with the learned potential PET-MAD, 64 runs (159 atoms): 2,550 to 6,234 s each on 4 vCPUs (AMD EPYC, Intel Xeon).", "r²SCAN relaxation, 128 runs (159 atoms): 99 to 938 s each on 16 vCPUs (AMD EPYC, Intel Xeon).", "HSE06 single point, 4 runs (159 atoms): 542 to 815 s each on 16 vCPUs (AMD EPYC, Intel Xeon)."]}